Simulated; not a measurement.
{"formula": "BiSbTe3", "space_group": "P2/m", "property": "barrier to an ion's migration", "of": {"ion": "Bi", "charge": 3, "mechanism": "vacancy", "path": "the easiest"}, "method": {"name": "HSE06 in a supercell, on paths from nudged elastic bands in the learned potential PET-MAD", "program": "The DFT code, with UPET 0.3.1 and ASE 3.30 for the paths", "known_error": "In our tests on 21 barriers of charged defects in insulators, nearly all of them vacancies, HSE06 missed the measured one by 0.16 eV on average and was too low in 17, where r²SCAN missed by 0.13 eV; none of those had a charge of over 2, for which supercells err more."}, "notes": ["The barrier is the least energy, above the lowest form of one isolated vacancy, at which the hops that were found join into an endless path. The energy to make the vacancy, its binding to other defects, and zero-point motion are left out.", "The potential's own figures and the size corrections come from structures that the learned potential PET-MAD relaxed and DFT didn't. The potential was trained on r²SCAN, and has no notion of charge.", "Each energy has its own size correction, for the strain between the defect and its periodic copies, which the potential finds in a cell of 240 atoms. By a sum over point charges, the charge's interaction with its copies makes the barrier too high by about 1.3 eV divided by the static permittivity, which wasn't calculated.", "HSE06 samples the supercell's whole zone with a mesh of 4 k-points.", "The search follows a limited number of forms and hops, and can miss a lower path.", "Fixed settings of the search for hops, unless a run says otherwise: BFGS relaxes the defect's forms to 0.015 eV/Å or for 150 steps, whichever comes first. Each hop is first relaxed halfway along, in up to 5 of the roomiest ways past the atoms in between. Only hops that may bear on a barrier, and a few more, get a band, by one of those ways. Another way gets one only if its middle lies below that band's top, so a lower way can be missed. A band starts with 5 to 9 images between its ends, and has springs of 1 eV/Å² and the improved tangent. FIRE moves it to 0.3 eV/Å or for 25 steps, and then, with its top image climbing and looser limits for the others, to 0.04 eV/Å or for 80 steps. A band that passes a resting place is split there. A top image that hasn't settled is then moved on its own, by BFGS. A hop is given up if its ends relax to other places, if over 0.12 eV/Å is left on its top image, or if an atom jumps over 2.2 Å between images. In a larger cell BFGS relaxes each form and saddle to 0.01 eV/Å or for 110 steps, with a saddle kept from moving along its band. Any band still running 120 minutes into the search is stopped, and so is any relaxation at 180 minutes.", "Fixed settings of DFT's correction of a hop: it takes up to 10 quasi-Newton steps, which start from the potential's force constants and move no atom over 0.2 Å. They end once the next is predicted to change the energy by under 0.02 eV, or 0.06 after the last that is allowed, and that change is added. A saddle whose first forces reach 0.15 eV/Å (rms) is also tested by a step off it, if any step is left. HSE06 takes its own such steps after the semilocal functional's, from that one's geometry and force constants wherever it has settled the cell.", "The values leave out spin–orbit coupling.", "The remaining notes are on the crystal's structure and ground state.", "The ground state's two gaps alone don't show whether spin–orbit coupling has inverted the bands.", "Without spin–orbit coupling, the gap in r²SCAN+rVV10 of a compound of Pb, Bi or Po can be far wider than the real one, as it is in PbTe and Bi₂Te₃.", "With spin–orbit coupling a gap in r²SCAN+rVV10 is usually too narrow, unless the bands are inverted, so it needn't be nearer the real one than the gap without."], "caution": "Some of these results are doubtful; see the notes after them.", "structure": {"cell": {"a": 7.521, "b": 4.338, "c": 10.715, "beta": 103.49}, "sites": [["Bi", "2m", 0.3964, 0, 0.1946], ["Sb", "2n", 0.1015, 0.5, 0.8087], ["Te", "1a", 0, 0, 0], ["Te", "1e", 0.5, 0.5, 0], ["Te", "2m", 0.207, 0, 0.6467], ["Te", "2n", 0.2762, 0.5, 0.3593]], "relaxed_in": "r²SCAN+rVV10", "starting_structure": "an ordered model of a disordered alloy, made by putting other elements into a structure from the Materials Project or the Crystallography Open Database and relaxing it with the learned potential PET-OMat"}, "values": {"barrier_eV": 1.44, "path_crosses_the_crystal": "along b", "hops_calculated_in_DFT": [{"between": "two Bi sites", "length_Å": 4.34, "direction": "along b", "saddle_above_the_lowest_form_eV": 1.44}], "neighbours_of_the_moving_ion": {"at_the_limiting_saddle": "4 Te at 2.87 to 3.08 Å and 1 Sb at 3.57 Å", "nearest_other_atom_there": "Sb at 4.21 Å", "nearest_Te_there_had_they_not_moved": "2.13 to 3.24 Å", "nearest_Te_when_it_is_on_its_lattice_site": "6 at 3.06 to 3.23 Å"}, "size_correction_in_the_barrier_eV": 0.05, "by_the_learned_potential_alone": {"barrier_eV": 1.34, "energies_along_the_limiting_hop_without_size_correction_eV": [0.0, 0.24, 1.01, 1.26, 1.29, 1.26, 1.0, 0.2, 0.0], "limiting_hop_bows_by_Å": 0.7}}, "ground_state": {"method": "r²SCAN+rVV10", "program": "dft", "energy_above_hull_meV_per_atom": 0, "magnetic_order": "none"}, "notes_on_the_results": {"notes": ["The supercell has 60 atoms and repeats every 11.6 Å, with the crystal's lattice held. The vacancy is made by removing Bi³⁺, against a uniform background charge, so no polaron goes with it. A real vacancy may take a lower charge than that. The lattice is r²SCAN+rVV10's, and HSE06's own could give another barrier. Nothing is added to HSE06 for the dispersion forces that the ground state's method has. The potential has no notion of charge, so its own energies may be those of another charge.", "For comparison, r²SCAN+rVV10 by the DFT code puts the limiting saddle 1.47 eV above the same form of the vacancy, with the same correction for the cell's size, where HSE06 has 1.44.", "On the vacancy as r²SCAN+rVV10 had relaxed it, HSE06 found forces of 0.11 eV/Å (rms), and took 1 step, which moved atoms by up to 0.05 Å. On the saddle as r²SCAN+rVV10 had relaxed it, HSE06 found forces of 0.12 eV/Å (rms), and took 1 step, which moved atoms by up to 0.06 Å.", "Of 2 candidate hops, the potential has a finished band for 1. Those with no finished band include one of 4.78 Å along [1 0 −2], whose roughly relaxed middle lies at 2.16 eV.", "To the potential this lattice is squeezed, with a mean pressure of 0.8 GPa, which can shift its own values.", "In the supercell the potential has 1.29 eV for the saddle that limits its own easiest path, and on the same structures, with no atom moved, a second potential, PET-OMat, has 1.23 eV."]}, "run_times": {"this_property": ["HSE06 single point (10 atoms, 30 k-points): 17 s on 16 vCPUs (AMD EPYC).", "HSE06 single point, 4 runs (59 atoms, 4 k-points, charged cell): 2.4 to 2.6 min each on 32 vCPUs (AMD EPYC), summing to 10 min.", "r²SCAN+rVV10 single point (10 atoms, 30 k-points): 8 s on 4 vCPUs (AMD EPYC).", "r²SCAN+rVV10 single point, 4 runs (59 atoms, 4 k-points, charged cell): 22 to 28 s each on 16 vCPUs (AMD EPYC), summing to 99 s.", "The learned potential PET-MAD, relaxations and nudged elastic bands for a vacancy's hops, then single points of the smaller cell in PET-OMat (59 atoms, at least 1 path, minima and saddles relaxed again with 239 atoms): 1.8 min on 16 vCPUs (AMD EPYC).", "The learned potential PET-MAD, finite-difference Hessian to precondition DFT's steps, 2 runs (59 atoms): 45 s each on 4 vCPUs (AMD EPYC).", "Together these used 6.4 vCPU-hours."]}}